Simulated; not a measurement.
{"formula": "Ca12Pd6Sn", "space_group": "Im-3", "property": "orbital make-up of the electronic states", "method": {"name": "r²SCAN, with Löwdin's projections of the states", "program": "our DFT code", "known_error": "In our tests on 61 crystals, our DFT code and VASP agreed within 0.05 eV on a centre and 1 point on a share nine times in ten, but another choice of orbitals often changes a share by 10 to 60% of itself, and typically moves a centre by 0.1 eV, or by 0.3 for an early metal's d and 0.7 for a metal's p."}, "notes": ["Our DFT code projects the states on free atoms' orbitals, made orthogonal by Löwdin's method, and our own script averages over energy, so counts and shares are approximate.", "A shell's centre is the mean energy of the middle 80% of its filled states, over all its element's atoms, and its marks are the means around their 10% and 90% points. Its count includes its share of the bonds, so a formally empty shell has one too.", "Energies are from the Fermi level, and states are counted down to −12 eV, or −17 for Sn 5s and Sn 5p. A shell may have gaps between its marks, so its centre is a mean and needn't be a level. Weight in a distant band can pull a mark far out, and the centre too.", "Densities of states are of both spins, and are converged to about 5%, except beside narrow peaks and in dips. Those at the Fermi level are averaged over about 0.1 eV, so beside a steep edge they take in its tail.", "The empty d shell of Ca is projected on for the shares, and not for the counts.", "The d shell of Ca is wide enough to take in part of the neighbours' states, so its weight at the Fermi level can be too high.", "These states are calculated without spin–orbit coupling, which would split Sn 5p."], "caution": "Some of these results are doubtful; see the notes after them.", "structure": {"cell": {"a": 10.241}, "sites": [["Ca", "24g", 0, 0.1804, 0.3037], ["Pd", "12e", 0.1295, 0, 0.5], ["Sn", "2a", 0, 0, 0]], "relaxed_in": "r²SCAN", "starting_structure": "a calculated one from the Alexandria database"}, "values": {"filled_shells": {"Pd 4d": {"electrons_per_atom": 9.7, "centre_eV": -2.9, "lower_mark_eV": -3.6, "upper_mark_eV": -2.1}, "Sn 5s": {"electrons_per_atom": 1.8, "centre_eV": -6.94, "lower_mark_eV": -7.1, "upper_mark_eV": -4.3}, "Sn 5p": {"electrons_per_atom": 4.4, "centre_eV": -1.52, "lower_mark_eV": -2.8, "upper_mark_eV": -0.4}}, "states_at_the_fermi_level_per_eV_per_atom": 0.37, "mean_states_per_eV_per_atom_in_ranges_from_the_fermi_level": {"−1.5 to 0 eV": 0.46, "−0.3 to 0 eV": 0.45, "0 to 0.3 eV": 0.65, "0 to 1.5 eV": 0.58}, "shares_at_the_fermi_level_percent": {"Ca 3d": 47, "Pd 4d": 7, "Sn 5p": 4, "the rest": 42}, "states_at_the_fermi_level_per_eV_per_atom_of_its_element": {"Ca 3d": 0.28, "Pd 4d": 0.08, "Sn 5s": 0.005, "Sn 5p": 0.28}}, "ground_state": {"method": "r²SCAN", "program": "our DFT code", "energy_above_hull_meV_per_atom": 82, "magnetic_order": "ferromagnetic"}, "notes_on_the_results": {"notes": ["Within 1.5 eV of the Fermi level the density of states, per eV and atom and averaged over about 0.1 eV, is highest (0.78) at +0.25 eV. It stays above half of that from +0.03 to +1.33 eV. Within 1.5 eV of the Fermi level it is lowest (0.27) at −0.80 eV.", "The rest of the states lies in shells that aren't named, such as most elements' outer s, or in no orbital, as between the atoms. At the Fermi level it is so large that the named shells are a poor description. Most metals' empty p shells aren't projected on, so their neighbours' counts and shares take in part of that weight.", "The remaining notes are on the crystal's structure and ground state.", "DFT often gives a metal weak moments that the real one lacks, so this one's may not be real."]}, "run_times": {"this_property": ["Our DFT code, r²SCAN single point with density of states, 8 runs (19 atoms, 9×9×9 k-mesh for the density of states, spin-polarised): from 91 s (5×5×5 k-mesh) to 4.0 min (8×8×8 k-mesh) on 16 vCPUs (Intel Xeon), summing to 22 min.", "Of these, the runs added for the analysis of the shells (methods run: r²SCAN) used 3.2 vCPU-hours.", "Of these, the runs added for the analysis of the Fermi level (methods run: r²SCAN) used 2.6 vCPU-hours.", "A calculation may also rest on runs that weren't added for it."]}}